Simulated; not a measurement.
{"formula": "KTcCl3", "space_group": "C2/c", "property": "band gap", "method": {"name": "HSE06, without phonons or spin–orbit coupling, but for the values that name the coupling", "program": "dft", "known_error": "We have no test on such crystals, and in our tests on other compounds of early transition metals HSE06 was usually wider than the measured gap, mostly an edge of absorption, by 0.4 to 1.0 eV."}, "notes": ["HSE06's band edges were sought on its k-mesh, at points where the ground state's bands lie at or near their edges, and where its own levels pointed to a narrower gap. So a place that symmetry doesn't fix is usually taken from those bands, and is only rough.", "Coordinates of k are in the reciprocal axes of the conventional cell."], "values": {"band_gap_eV": 3.28, "gap_type": "indirect, but nearly direct", "valence_top_at": "Γ", "conduction_bottom_at": "near k = (0.28, 0.76, 0.11)", "least_direct_gap_eV": 3.3, "least_direct_gap_at": "Γ", "band_gap_with_spin_orbit_eV": 3.25}, "structure": {"cell": {"a": 8.258, "b": 13.81, "c": 8.631, "beta": 93.27}, "sites": [["K", "8f", 0.0433, 0.1658, 0.4901], ["Tc", "8f", 0.0921, 0.4498, 0.1761], ["Cl", "8f", 0.053, 0.3916, 0.5578], ["Cl", "8f", 0.1837, 0.0169, 0.1711], ["Cl", "8f", 0.221, 0.2938, 0.2082]], "relaxed_in": "r²SCAN+rVV10", "starting_structure": "a calculated one from the Materials Project"}, "ground_state": {"method": "r²SCAN+rVV10", "program": "dft", "energy_above_hull_meV_per_atom": 57, "band_gap_eV": 2.06, "magnetic_order": "none"}, "notes_on_the_results": {"notes": ["The gap with spin–orbit coupling is HSE06's, less the 0.03 eV that the coupling takes from the gap in r²SCAN on this structure.", "The remaining notes are on the crystal's structure and ground state.", "The crystal's relaxation began in space group Cc with 20 atoms in the primitive cell, and ended within 0.03 Å of the higher symmetry of space group C2/c."]}, "run_times": {"this_property": ["HSE06 single point with band energies (20 atoms, 3×3×3 k-mesh, bands at 7 k-points): 77 s on 16 vCPUs (AMD EPYC).", "r²SCAN single point (20 atoms, 3×3×3 k-mesh): 22 s on 4 vCPUs (AMD EPYC).", "r²SCAN single point (20 atoms, 96 k-points): 20 s on 16 vCPUs (AMD EPYC).", "r²SCAN single point with band energies, 2 runs (20 atoms, 3×3×3 k-mesh): 19 s (bands at 41 k-points) and 34 s (bands at 75 k-points) on 16 vCPUs (AMD EPYC).", "r²SCAN+SOC single point with band energies (20 atoms, 3×3×3 k-mesh, with a search for the band edges over many further k-points): 28 s on 16 vCPUs (AMD EPYC).", "Together these used 49 vCPU-minutes.", "Of these, the runs added for a study of the band edges with spin–orbit coupling (methods run: r²SCAN, r²SCAN+SOC) used 28 vCPU-minutes.", "A calculation may also rest on runs that weren't added for it."]}}